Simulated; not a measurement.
{"film": "amorphous Ga–Zn oxide (Ga:Zn = 5:1)", "defect": "one H in an oxygen vacancy", "method": "Plane-wave PAW DFT in VASP 6.6.1, with the potentials In_d, Ga_d_GW, Zn, O and H, at 450 eV, in a periodic amorphous cell of about 72 metal atoms, made self-consistent at the one k-point (¼, ¼, ¼). Each run begins with a rough one in PBEsol, which in a charged cell gives a BRMIX warning, as it starts from neutral atoms. Every run is a single point at a structure that r²SCAN relaxed in our DFT code, in a cell that a learned potential had quenched. A defect's structure is a minimum from a search about one site. It needn't be the lowest there, nor its charge the stable one. The cell has one defect for about 100 O, and a uniform background cancels any charge. Its O are matched to the perfect film's by the least movement, which also names any vacant site, and a distance from the defect is from the nearest of that site and its H. r²SCAN and LAK are meta-GGAs, and HSE06 is a screened hybrid. A quadrupole coupling, as NMR sees it, is C_Q = eQV_zz/h, where V_zz is the largest principal value in size of the electric field gradient at the nucleus, with the atoms at rest and no spin. η is that tensor's asymmetry, from 0 to 1, and near 1 the sign of C_Q means little. Q is 2.85783 for ²H, −25.58 for ¹⁷O, 772 for ¹¹⁵In, 107 for ⁷¹Ga and 122 for ⁶⁷Zn, in mb (Pyykkö, Mol. Phys. 116, 1328, 2018), the last good to 8%. The cores are frozen, so their polarisation is left out. The atoms described are any H, any hydroxyl's O, the nearest metal to any H on metal and, where electrons are trapped, the nearby metal or pair of metals whose spheres gain most s electrons in r²SCAN. Beside an H, those must also match the metals that hold the electrons in our DFT code. If that leaves no O or no metal, the most changed one is added, which is that within 4 Å whose 1s level the defect moves most, up or down. In, Ga and Zn count as bonded to O within 2.65, 2.35 and 2.5 Å, and to H within 2.45, 2.2 and 2.25, and H to O within 1.3.", "film's_making": "The film is modelled by 8 cubic, periodic and stoichiometric cells of 174 atoms, with no surface and no hydrogen of their own. A learned potential cooled each from a melt, at 10 K/ps from 1,900 to 700 K, at no pressure. r²SCAN relaxed the cells to zero pressure, though a cube keeps a shear stress of about 1 GPa, and aged them: it put a vacancy (neutral, and +2) or a proton at each O, or a hydride beside each metal atom, relaxed, undid that and relaxed again, and kept any form that was over 0.04 eV lower with no O–O or metal–metal bond. A wider search can still find lower ones. A sputtered or ALD film isn't made so, and its structure may differ.", "known_errors": "Against PySCF's r²SCAN with all electrons in 11 small molecules, the gradients at In, Ga and Zn were on average 10 to 12% too small with the usual potentials, and 2 to 4% with semicore ones, which free the next s and p shells. With either they were about 4% too small at O, and 3% too large at H. In four cells of amorphous InGaZnO₄, semicore potentials raised In's by 10%, Ga's by 9% and Zn's by 4%. No value here is corrected for that. In five defects' cells with the usual potentials, a cutoff of 600 eV or four k-points moved an element's in r²SCAN by under 1% on average. No larger cell was tried, and no second code has repeated a film.", "lab_check": "Against seven measured couplings of Zn, Ga and O in crystalline oxides and hydroxides, r²SCAN's median miss was 20%, which misses our bar of 15%, LAK's 20% and HSE06's 18%. r²SCAN's were 20 to 26% too small at three Ga, 43% at the one Zn, and up to 17% too large at three O. With semicore potentials, which we tried afterwards, its median miss was 18%. We found none at In or H, or in a film.", "series": "Quadrupole couplings: single H atoms in oxygen vacancies in amorphous Ga–Zn oxide (Ga:Zn = 5:1)", "cell": {"name": "cell 3, site 92", "atoms_with_no_defect": "Ga60 Zn12 O102", "side_Å": 12.83, "film's_density_g/cm³": 5.2}, "charge": "+1", "hydrogen_is": "H on metal", "metals_about_the_vacant_site_in_the_perfect_film": "Ga3", "atoms_within_4_Å_of_the_defect_or_described_below,_by_their_numbers_in_this_cell,_xyz_in_Å": "the vacant site: 0.32 -0.53 -0.15; H 173: 0.00 0.00 0.00; Ga 40: -1.39 -0.49 0.48; Ga 33: 0.11 1.06 -1.84; O 159: 1.72 1.54 -0.91; O 73: -0.33 -0.47 -2.75; O 83: -2.32 -1.33 -0.93; O 135: -2.60 0.76 1.03; O 115: -1.41 -1.65 1.93; O 129: -1.38 2.15 -1.55; O 92: 1.47 -1.30 2.52; O 112: 2.24 -0.65 -2.60; Ga 48: 2.43 -2.32 1.27; Zn 68: 3.21 0.25 -1.05; O 134: 3.44 -1.51 -0.01; Ga 34: -2.04 -0.90 -2.76; O 163: 1.67 -3.75 0.53; Zn 67: -2.88 2.24 -0.19; O 90: 0.83 2.65 2.43; Ga 14: -0.11 -1.85 3.27; O 89: 0.41 -3.44 -2.43; Ga 52: 1.61 -2.28 -3.19; Ga 11: 1.94 3.35 -0.83", "nuclei": [{"nucleus": "²H of atom 173", "is": "an H on metal", "neighbours_(and_how_many_O_each_metal_has)": "Ga at 1.55 Å (3 O), Ga at 2.13 Å (4 O); nearest O at 2.48 and 2.81 Å", "C_Q_MHz": {"r²SCAN": 0.078, "LAK": 0.081, "HSE06": 0.078}, "η": {"r²SCAN": 0.21, "LAK": 0.21, "HSE06": 0.22}}, {"nucleus": "¹⁷O of atom 159", "is": "the most changed O within 4 Å", "neighbours_(and_how_many_O_each_metal_has)": "Ga at 1.83 Å (4 O), Ga at 1.92 Å (4 O), Zn at 1.98 Å (4 O)", "from_the_defect_Å": 2.48, "in_the_perfect_film": "Ga at 1.79 Å (4 O), Zn at 1.94 Å (5 O), Ga at 1.97 Å (6 O)", "moved_from_there_Å": 0.21, "in_the_perfect_film_in_r²SCAN": {"C_Q_MHz": 5.62, "η": 0.61}, "C_Q_MHz": {"r²SCAN": 6.14, "LAK": 5.82, "HSE06": 6.26}, "η": {"r²SCAN": 0.54, "LAK": 0.57, "HSE06": 0.54}}, {"nucleus": "⁷¹Ga of atom 40", "is": "the nearest metal to an H on metal", "neighbours": "O at 1.82, 1.86 and 1.88 Å; H at 1.55 Å; nearest metal Ga at 3.14 Å", "from_the_defect_Å": 1.55, "in_the_perfect_film": "O at 1.82, 1.82, 1.86 and 1.88 Å; nearest metal Ga at 3.13 Å", "moved_from_there_Å": 0.13, "in_the_perfect_film_in_r²SCAN": {"C_Q_MHz": -20.5, "η": 0.52}, "C_Q_MHz": {"r²SCAN": -24.4, "LAK": -24.1, "HSE06": -25.0}, "η": {"r²SCAN": 0.18, "LAK": 0.19, "HSE06": 0.19}}], "other_atoms_within_4_Å": {"columns": "the atom (and its neighbours), its distance from the defect in Å, C_Q in MHz in the perfect film in r²SCAN, the same here in r²SCAN, LAK and HSE06, and η here in r²SCAN", "rows": ["Ga 33 (4 O and 1 H, was 6 O) 2.13 -8.1 16.5 16.8 17.4 0.94", "O 73 (Ga2, was Ga3) 2.68 5.88 5.95 5.54 6.09 0.61", "O 83 (Ga3) 2.83 6.24 5.89 5.48 6.10 0.10", "O 135 (Ga2Zn) 2.90 5.36 5.29 4.83 5.52 0.69", "O 115 (Ga3) 2.90 5.89 5.73 5.33 5.95 0.19", "O 129 (Ga2Zn) 2.98 6.12 5.90 5.51 6.09 0.38", "O 92 (Ga3) 3.01 6.13 5.35 5.05 5.50 0.42", "O 112 (Ga2Zn, was Ga3Zn) 3.11 3.36 6.02 5.74 6.17 0.33", "Ga 48 (4 O) 3.12 12.5 35.3 35.5 36.8 0.22", "Zn 68 (4 O, was 5 O) 3.13 -28.1 27.1 27.8 27.7 0.85", "O 134 (Ga2Zn2) 3.28 -3.43 -2.39 -2.23 -2.50 0.52", "Ga 34 (4 O) 3.53 -22.5 -22.5 -22.5 -23.5 0.83", "O 163 (GaZn2) 3.56 5.75 -5.02 -4.68 5.22 0.99", "Zn 67 (4 O) 3.65 31.8 30.1 30.6 30.3 0.56", "O 90 (Ga2) 3.69 -5.54 -5.37 -5.10 -5.53 0.71", "Ga 14 (4 O) 3.70 -20.4 -18.4 -18.4 -19.3 0.35", "O 89 (Ga2Zn) 3.70 6.05 6.45 6.00 6.65 0.52", "Ga 52 (4 O, was 5 O) 3.74 15.8 22.8 23.0 23.5 0.75", "Ga 11 (4 O) 3.96 -23.6 19.4 19.4 -20.1 0.99"]}, "run_times": ["r²SCAN ground state, with core levels and field gradients, in VASP, 2 runs (174 atoms): 633 to 694 s each on 16 vCPUs (Intel Xeon).", "LAK ground state, with core levels and field gradients, in VASP (174 atoms): 680 s on 16 vCPUs (AMD EPYC).", "HSE06 ground state, with core levels and field gradients, in VASP (174 atoms): 3,561 s on 16 vCPUs (AMD EPYC)."]}